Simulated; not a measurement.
{"formula": "BaGa2O3S", "space_group": "Imm2", "property": "Seebeck coefficient against doping and temperature", "of": {"carriers": "holes"}, "method": {"name": "Boltzmann equation at a constant relaxation time, on r²SCAN's bands with spin–orbit coupling", "program": "The DFT code and BoltzTraP2 26.3.1", "known_error": "In our only tests with gaps over 1 eV in r²SCAN, on three oxides and TiCoSb, whose gaps reach 2.2 eV, it fell short of all 14 measured coefficients, typically by a third."}, "notes": ["BoltzTraP2 interpolated the bands from 119 k-points that symmetry leaves distinct, and misses further points near the edges by about 1 meV.", "Each mass is that of one parabolic band with as many holes and the same conductivity or Seebeck coefficient.", "The values without an axis are for grains of all orientations side by side.", "While one sign of carrier conducts, the coefficient depends on how the relaxation time changes with energy, and not on its length. The second set of values has scattering in proportion to the density of states, which in doped crystals missed measurements by more, nearly always falling short, and sometimes had the wrong sign.", "Doping only moves the Fermi level in the static crystal's bands, which is crude at 10²¹ per cm³. Phonon drag and polarons are left out, and whether the crystal can be so doped or so heated isn't calculated.", "The remaining notes are on the crystal's structure and ground state.", "The gap in r²SCAN is typically 20 to 30% too narrow, by our tests."], "caution": "Some of these results are doubtful; see the notes after them.", "values": {"net_doping_per_cm3": [1e+18, 1e+19, 1e+20, 1e+21], "seebeck_coefficient_microvolt_per_K": {"300 K": [737, 539, 340, 138], "600 K": [774, 576, 377, 174], "900 K": [815, 617, 418, 222]}, "seebeck_coefficient_with_scattering_by_density_of_states_microvolt_per_K": {"300 K": [706, 507, 309, 112], "600 K": [768, 569, 371, 173], "900 K": [821, 622, 424, 231]}, "seebeck_coefficient_by_axis_microvolt_per_K": {"a": {"300 K": [734, 536, 337, 134], "600 K": [761, 563, 364, 157], "900 K": [775, 577, 378, 172]}, "b": {"300 K": [750, 551, 353, 151], "600 K": [798, 600, 402, 203], "900 K": [877, 679, 482, 291]}, "c": {"300 K": [742, 544, 345, 143], "600 K": [805, 607, 408, 213], "900 K": [878, 680, 483, 292]}}, "conductivity_over_relaxation_time_1e18_per_ohm_m_s": {"300 K": [0.0047, 0.047, 0.46, 3.9], "600 K": [0.0025, 0.025, 0.25, 2.1], "900 K": [0.0018, 0.018, 0.18, 1.6]}, "conductivity_over_relaxation_time_by_axis_1e18_per_ohm_m_s": {"a": {"300 K": [0.01, 0.1, 1.0, 8.3], "600 K": [0.0051, 0.051, 0.51, 4.3], "900 K": [0.0033, 0.033, 0.32, 2.8]}, "b": {"300 K": [0.0016, 0.016, 0.16, 1.4], "600 K": [0.00096, 0.0096, 0.095, 0.85], "900 K": [0.00083, 0.0083, 0.083, 0.79]}, "c": {"300 K": [0.0023, 0.023, 0.23, 2.0], "600 K": [0.0014, 0.014, 0.14, 1.2], "900 K": [0.0012, 0.012, 0.12, 1.2]}}, "fermi_level_below_the_valence_band_top_eV": {"300 K": [-0.18, -0.12, -0.06, 0.01], "600 K": [-0.4, -0.28, -0.16, -0.04], "900 K": [-0.64, -0.46, -0.28, -0.09]}, "conductivity_mass_in_electron_masses": {"300 K": [6.0, 6.0, 6.1, 7.3], "600 K": [11, 11, 11, 13], "900 K": [16, 16, 16, 18]}, "seebeck_mass_in_electron_masses": {"300 K": [6.6, 6.6, 6.5, 5.4], "600 K": [4.4, 4.4, 4.3, 3.8], "900 K": [4.0, 4.0, 4.0, 3.8]}, "highest_power_factor_over_relaxation_time_1e10_W_per_m_K2_s": {"300 K": 8.6, "600 K": 6.7, "900 K": 7.8}, "doping_at_that_power_factor_per_cm3": {"300 K": 5e+20, "600 K": 7e+20, "900 K": 1e+21}, "seebeck_coefficient_at_that_power_factor_microvolt_per_K": {"300 K": 193, "600 K": 202, "900 K": 222}, "gap_of_these_bands_eV": 3.59}, "structure": {"cell": {"a": 8.957, "b": 9.911, "c": 5.509}, "sites": [["Ba", "2a", 0, 0, 0], ["Ba", "2b", 0, 0.5, 0.3278], ["Ga", "8e", 0.1951, 0.1879, 0.4879], ["O", "4d", 0, 0.2017, 0.3883], ["O", "8e", 0.2176, 0.1717, 0.8188], ["S", "4c", 0.304, 0, 0.3303]], "relaxed_in": "r²SCAN", "starting_structure": "a calculated one, made by putting other elements into a structure from the Materials Project or the Crystallography Open Database and relaxing it with the learned potential PET-OMat"}, "ground_state": {"method": "r²SCAN", "program": "dft", "energy_above_hull_meV_per_atom": 14, "magnetic_order": "none"}, "notes_on_the_results": {"notes": ["The holes are so heavy that they may hop rather than move in bands, which the calculation assumes.", "The bands have a gap of 3.59 eV, against a gap of 3.60 eV without spin–orbit coupling.", "Within 0.3 eV of their top, the valence bands have maxima at the zone-boundary point k = (0.5, 0.5, 0) (one valley), at Γ (one valley, 0.01 eV lower), at Γ (one valley, 0.19 eV lower), at the zone-boundary point k = (0, 1, 0) (one valley, 0.21 eV lower) and further off at other points. Here k is in the reciprocal axes of the conventional cell. Valleys with a barrier of under 15 meV between them count as one.", "The highest power factor is sought among the dopings of 10¹⁷ to 10²¹ per cm³ that give the coefficient the carriers' own sign, and leave the Fermi level within 0.5 eV of the gap. At 900 K it is still rising at one of those limits."]}, "run_times": {"this_property": ["r²SCAN+SOC single point with band energies, 3 runs (14 atoms, 45 k-points): from 14 s (bands at 38 k-points) to 62 s (bands at 94 k-points) on 16 vCPUs, summing to 96 s.", "BoltzTraP2, band interpolation and Boltzmann transport (14 atoms, 20 bands, 119 irreducible k-points): 6 s on 4 vCPUs (AMD EPYC).", "BoltzTraP2, band interpolation and search for valleys (14 atoms, 20 bands, 119 irreducible k-points): 4 s on 4 vCPUs (AMD EPYC).", "Together these used 26 vCPU-minutes."]}}